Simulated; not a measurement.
{"formula": "Li2CeAcTe4", "space_group": "P2/m", "property": "band gap", "method": {"name": "HSE06, without phonons or spin–orbit coupling", "program": "dft", "known_error": "We have no test on such magnets, and in our tests on 44 magnetic insulators of 3d metals HSE06 missed the measured gap by 0.7 eV on average."}, "notes": ["Whether the gap is direct is judged in the zone of the magnetic cell, which is twice as large as the crystal's primitive cell and folds its bands.", "Spin–orbit coupling, which is left out, splits a partly filled f shell, and may change this gap markedly.", "The remaining notes are on the crystal's structure and ground state.", "r²SCAN leaves the 4f electron of trivalent Ce at the Fermi level, which can make an insulator a metal. A partly filled 4f shell has several states in r²SCAN, and a calculation can end in one that is up to 0.1 eV per atom above the lowest.", "r²SCAN+rVV10 can choose the wrong magnetic order, or give one to a crystal that really has none."], "values": {"band_gap_eV": 1.72, "gap_type": "indirect", "least_direct_gap_eV": 1.76, "band_gap_with_spin_orbit_eV": null}, "structure": {"cell": {"a": 7.56, "b": 4.584, "c": 7.945, "beta": 110.5}, "sites": [["Li", "1a", 0, 0, 0], ["Li", "1f", 0, 0.5, 0.5], ["Ce", "1e", 0.5, 0.5, 0], ["Ac", "1g", 0.5, 0, 0.5], ["Te", "2m", 0.2364, 0, 0.7541], ["Te", "2n", 0.2313, 0.5, 0.2346]], "relaxed_in": "r²SCAN+rVV10", "starting_structure": "a calculated one from the Alexandria database"}, "ground_state": {"method": "r²SCAN+rVV10", "program": "dft", "energy_above_hull_meV_per_atom": 43, "band_gap_eV": 0.98, "band_gap_with_spin_orbit_eV": 0.93, "magnetic_order": "antiferromagnetic"}, "notes_on_the_results": {"notes": ["HSE06 with spin–orbit coupling isn't set up here for magnets. The change that the coupling makes in r²SCAN+rVV10 would leave a gap of 1.67 eV, but what it does to this partly filled shell there needn't hold in HSE06."]}, "run_times": {"this_property": ["HSE06 single point with band energies (16 atoms, 8 k-points, bands at 5 k-points, spin-polarised): 9.8 min on 32 vCPUs (Intel Xeon)."]}}